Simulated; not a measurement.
{"formula": "Rb2TbYO4", "space_group": "P-3m1", "property": "point defect", "of": {"defect": "V on Y's site"}, "method": {"name": "DD-RSH-CAM supercell at one k-point, with the atoms held where r²SCAN left them after a search in PBEsol, and corrected for its size", "program": "Our DFT code for the hybrid's energies, with VASP 6.6.1 for the search and the defect's orbitals, our DFT code for the band gap and the permittivities, and pydefect 0.10.1 for the correction", "known_error": "Only four levels of V to Ni in semiconductors were checked, which were 0.5 eV from measured ones on average and up to 1.2. Those checks against measurement, and any on this hybrid's levels in the notes, took its energies from VASP, and weren't repeated with our DFT code's, which are used here."}, "notes": ["Charges from +2 to −2 were calculated, in a supercell of 72 atoms whose images lie 10.5 Å apart. There, at one mean-value k-point, away from Γ, VASP relaxed 25 defect structures with PBEsol, and then, with r²SCAN, the best at each charge that the defect held. A relaxation stops, often at its first step in the second functional, once it is predicted to gain under 4 meV more in the first or 8 meV in the second, and that gain is counted. One that runs out of steps may have up to 50 meV left. The size correction (after Kumagai and Oba) uses a static permittivity of 9.9 to 15.9 by axis.", "Where V has a partly filled d or f shell, its levels are less sure, since its structures and spins come from semilocal functionals, and a hybrid too can misplace such a shell.", "Only the nearest neighbours are listed, so longer bonds may be left out.", "In our tests on nine oxides of Zn, Cd or main-group metals, DD-RSH-CAM's gap was always wider than the measured one, by 0.7 eV on average. So this gap may be too wide, and levels may lie nearer one edge or both than is given.", "The remaining notes are on the crystal's structure and ground state.", "Tb is calculated as trivalent, with its 4f electrons held in the core, so their moment and levels are left out. Its PAW file is pslibrary's, regenerated with an added f projector that was set by agreement with VASP.", "Tb's filled 4f level can really lie above the anions' bands, and narrow the gap greatly.", "The gap in r²SCAN is usually too narrow, unless a real 4f level lies inside it."], "caution": "Some of these results are doubtful; see the notes after them.", "structure": {"cell": {"a": 3.489, "c": 13.017}, "sites": [["Rb", "2d", "1/3", "2/3", 0.2505], ["Tb", "1a", 0, 0, 0], ["Y", "1b", 0, 0, 0.5], ["O", "2d", "1/3", "2/3", 0.5877], ["O", "2d", "1/3", "2/3", 0.9112]], "relaxed_in": "r²SCAN", "starting_structure": "a calculated one from the Open Quantum Materials Database"}, "values": {"host_band_gap_eV": 6.92, "stable_charges": [2, 1, 0, -1], "transition_levels": [{"charges": "+2/+1", "above_valence_band_eV": 2.01, "below_conduction_band_eV": 4.91}, {"charges": "+1/0", "above_valence_band_eV": 2.96, "below_conduction_band_eV": 3.96}, {"charges": "0/-1", "above_valence_band_eV": 4.85, "below_conduction_band_eV": 2.07}]}, "ground_state": {"method": "r²SCAN", "program": "our DFT code", "energy_above_hull_meV_per_atom": 0, "magnetic_order_without_4f_moments": "none"}, "notes_on_the_results": {"notes": ["VASP then ran DD-RSH-CAM on five of the defect's structures and on the perfect cell, with the atoms held. Those are the states that were stable in r²SCAN or might become so, with any other spin that lay lowest in PBEsol but that neither of the two could hold, and the hybrid hasn't tested any other charge. The valence-band top is the perfect cell's highest level, moved by r²SCAN's step from its k-point to the true top, and the gap of 6.9 eV is DD-RSH-CAM's by our DFT code. The 4f electrons of Tb are held in the core, so any band edge, level or trapping that they would bring is left out. DD-RSH-CAM's share of exact exchange falls from 100% at short range to 29% at long range, which is the inverse of the crystal's electronic permittivity, and is half way between at 0.3 Å. Our DFT code then ran each of VASP's DD-RSH-CAM supercells again, with its own PAW files, starting from VASP's spins, and sought no other spin. The hybrid's energies and forces, the potentials for its size corrections and the perfect cell's levels are all our DFT code's. VASP's runs give only the shapes and heights of the defect's orbitals, which decide whether a state counts, and the atoms' shares of the spin.", "As the Fermi level rises through the gap, the defect's charge goes from +2 to +1, then 0, then −1. (+2/+1) lies 2.01 eV above the valence-band top and 4.91 eV below the conduction-band bottom. (+1/0) lies 2.96 eV above the valence-band top and 3.96 eV below the conduction-band bottom. (0/−1) lies 4.85 eV above the valence-band top and 2.07 eV below the conduction-band bottom.", "At a charge of +2, it has 5 O at 1.76 to 1.92 Å, where Y had 6 O at 2.32 Å (of which 1 O is now 3.00 Å away), and lies 0.4 Å off the site. At a charge of +1, with one unpaired electron and 95% of the atoms' spin on one V, it has 5 O at 1.81 to 2.02 Å, where Y had 6 O at 2.32 Å (of which 1 O is now 2.90 Å away), and lies 0.3 Å off the site. At a charge of 0, with two unpaired electrons and 98% of the atoms' spin on one V, it has 6 O at 2.11 to 2.28 Å, where Y had 6 O at 2.32 Å. At a charge of −1, with three unpaired electrons and 100% of the atoms' spin on one V, it has 6 O at 2.31 Å, where Y had 6 O at 2.32 Å.", "In DD-RSH-CAM some of the charge is in a band at a charge of −2, so that state is left out.", "At a charge of +2, DD-RSH-CAM leaves a force of 1.8 eV/Å, net of any in the perfect cell, on an atom, so that state might gain up to some tenths of an eV by relaxing."]}, "run_times": {"this_property": ["Our DFT code, r²SCAN DFPT permittivity and Born charges with their ground state (8 atoms, 98 k-points, 128-point k-mesh for the field's response in a reduced basis, 576-point k-mesh for the sum of the electric susceptibility): 2.3 min on 4 vCPUs (Intel Xeon).", "Our DFT code, RPA@r²SCAN dielectric matrix at one q-point with its ground state (8 atoms, 9 k-points, 1,232 empty bands, 150 eV screening cutoff): 8 s on 16 vCPUs (AMD EPYC).", "Our DFT code, DD-RSH-CAM single point (8 atoms, 54 k-points): 22 s on 16 vCPUs (Intel Xeon).", "Our DFT code, DD-RSH-CAM's screened stand-in single point with band energies (8 atoms, 54 k-points, bands at 2 k-points): 42 s on 16 vCPUs (Intel Xeon).", "Our DFT code, r²SCAN single point (8 atoms, 98 k-points): 7 s on 4 vCPUs (Intel Xeon).", "Our DFT code, HSE06 single point with band energies (8 atoms, 54 k-points, bands at 2 k-points): 17 s on 16 vCPUs (AMD EPYC).", "Our DFT code, r²SCAN single point with band energies (8 atoms, 225 k-points, bands at 4 k-points): 11 s on 4 vCPUs (Intel Xeon).", "Our DFT code, r²SCAN DFPT Γ-point phonons, permittivity and Born charges with their ground state (8 atoms, 98 k-points, 128-point k-mesh for the field's response in a reduced basis, 576-point k-mesh for the sum of the electric susceptibility): 57 s on 16 vCPUs (AMD EPYC).", "pydefect, finite-size charge corrections, 32 runs: 2 to 4 s each on 4 vCPUs (AMD EPYC), summing to 74 s.", "Our DFT code, DD-RSH-CAM single point of a supercell, 6 runs (72 atoms, 1 k-point): from 4.3 min to 36 min (spin-polarised) on 4 vCPUs (Intel Xeon), summing to 96 min.", "Its runs, timed or not, include those on the perfect crystal, and the semilocal search for the defect's structures."]}}